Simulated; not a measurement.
{"formula": "Cs3ZnH5", "space_group": "I4/mcm", "property": "point defect", "of": {"defect": "Li on Zn's site"}, "method": {"name": "HSE06 supercell at one k-point, with the atoms held where r²SCAN left them after a search in PBEsol, and corrected for its size", "program": "VASP 6.6.1, with our DFT code for the band gap and the permittivities, and pydefect 0.10.1 for the correction"}, "notes": ["Charges from +1 to −1 were calculated, in a supercell of 72 atoms whose images lie 11.7 Å apart. There, at one mean-value k-point, away from Γ, VASP relaxed twelve defect structures with PBEsol, and then, with r²SCAN, the best at each charge that the defect held. A relaxation stops, often at its first step in the second functional, once it is predicted to gain under 4 meV more in the first or 8 meV in the second, and that gain is counted. One that runs out of steps may have up to 50 meV left. The size correction (after Kumagai and Oba) uses a static permittivity of 8.0 to 8.6 by axis.", "This Li has no valence electron left to give once the defect's charge is −1, so at +1 the further holes are on the host's atoms. Only the nearest neighbours are listed, so longer bonds may be left out.", "The remaining notes are on the crystal's structure and ground state.", "The gap in r²SCAN is typically 20 to 30% too narrow, by our tests."], "caution": "Some of these results are doubtful; see the notes after them.", "structure": {"cell": {"a": 8.246, "c": 12.206}, "sites": [["Cs", "4a", 0, 0, 0.25], ["Cs", "8h", 0.1781, 0.6781, 0], ["Zn", "4b", 0, 0.5, 0.25], ["H", "4c", 0, 0, 0], ["H", "16l", 0.1149, 0.6149, 0.3297]], "relaxed_in": "r²SCAN", "starting_structure": "a calculated one from the Materials Project"}, "values": {"host_band_gap_eV": 3.71, "stable_charges": [1, -1], "transition_levels": [{"charges": "+1/-1", "above_valence_band_eV": 1.46, "below_conduction_band_eV": 2.25}]}, "ground_state": {"method": "r²SCAN", "program": "our DFT code", "energy_above_hull_meV_per_atom": 0, "magnetic_order": "none"}, "notes_on_the_results": {"notes": ["VASP then ran HSE06 on four of the defect's structures and on the perfect cell, with the atoms held. Those are the states that were stable in r²SCAN or might become so, and the hybrid hasn't tested any other charge. The valence-band top is the perfect cell's highest level, moved by r²SCAN's step from its k-point to the true top, and the gap of 3.7 eV is HSE06's by our DFT code.", "As the Fermi level rises through the gap, the defect's charge goes from +1 to −1. (+1/−1) lies 1.46 eV above the valence-band top and 2.25 eV below the conduction-band bottom. It takes more than one electron at once (negative U), and there the charge 0 lies 0.37 eV higher.", "Counting from the valence-band top, the study from r²SCAN's energies, in the same gap, has (+1/−1) at 1.38 eV.", "At a charge of −1, it has 4 H at 1.89 Å, where Zn had 4 H at 1.66 Å. At a charge of +1, it has 2 H at 1.68 Å, where Zn had 4 H at 1.66 Å (of which 2 H are now 2.10 Å away), and lies 0.5 Å off the site, and 2 H atoms have moved 1.1 to 1.2 Å off their sites, and two H have formed a bond of 0.75 Å.", "At a charge of 0, HSE06 leaves a force of 0.8 eV/Å, net of any in the perfect cell, on an atom of a localised state that misses being stable by 0.37 eV, so that state might gain up to some tenths of an eV by relaxing.", "HSE06 often makes so wide a gap too narrow, by a few tenths of an eV or, in the widest, by over 2 eV, so levels may lie further from one edge or both than is given, and one just inside the true gap may be missed."], "on_the_method": {"known_error": "Only two deep acceptors' levels were checked, which were 0.06 and 0.13 eV deeper than measured."}}, "run_times": {"this_property": ["Our DFT code, r²SCAN single point (18 atoms, 3×3×3 k-mesh): 7 s on 4 vCPUs (AMD EPYC).", "Our DFT code, HSE06 single point (18 atoms, 16 k-points): 36 s on 16 vCPUs (AMD EPYC).", "Our DFT code, r²SCAN single point with band energies (18 atoms, 75 k-points, bands at 4 k-points): 10 s on 4 vCPUs (AMD EPYC).", "Our DFT code, r²SCAN DFPT Γ-point phonons, permittivity and Born charges with their ground state (18 atoms, 3×3×3 k-mesh, further k-points of its own for the field's response): 28 s on 16 vCPUs (AMD EPYC).", "pydefect, finite-size charge corrections, 26 runs: 2 to 3 s each on 4 vCPUs, summing to 58 s.", "Its runs, timed or not, include those on the perfect crystal, and the semilocal search for the defect's structures."]}}